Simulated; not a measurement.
{"material": "AgMg(110) on TiSi-ended Ti₅Si₃(0001) (Mn₅Si₃ structure)", "family": "metal films on silicides and a germanide", "design": {"metal": "AgMg(110)", "substrate": "Ti5Si3(0001):TiSi"}, "interface": "AgMg(110) on TiSi-ended Ti₅Si₃(0001) (Mn₅Si₃ structure)", "metal_structure": "caesium chloride", "model": "A clean film on a clean face, at 0 K. It is strained to a common cell with at least six of its atoms to a layer, and never to a smaller one or a multiple of that, even where the two lattices match, so it usually meets the face at many different sites. The work of adhesion is the work to part them, or twice the metal's surface energy if that is less. The contact angle follows from it by the Young–Dupré equation.", "method": "r²SCAN+rVV10 with PAW at 450 eV, in the DFT code. The learned potential PET-MAD searched for the face's reconstruction and the film's placing, and DFT relaxed the lowest that it found, with the ceramic's lower half held and the film's outer layers rigid. There is no dipole correction. Each material's crystal and surface energy, and an insulator's band edges, were calculated once beforehand, and aren't among this design's timed runs.", "check_against_measurements": {"summary": "No measurement of wetting was found for these crystals, so the values are unchecked. On insulating oxides and halides, the same method's changes were 0.73 J/m² off, against 0.84 for predicting none.", "properties": {}}, "known_limit": "The work to part is the strained film's, while the metal's surface energy is the unstrained one. The contact angle, the cap on the work of adhesion and any interface energy therefore mix the two, and may be biased where the strain changes the film's area by over 5%, as it does in this cell. The size of that bias wasn't calculated.", "warnings": ["This face's ending names its highest atoms, or an ionic crystal's highest cation, which needn't make up its whole outer plane.", "To fit the cell, the film is strained by over 7% in one direction, far more than a thick film would hold. The work to part is that strained film's, while the metal's surface energy, which sets the contact angle and caps the work of adhesion, is the unstrained one.", "The film is perfectly ordered, and none of its elements is let gather at a face. Its contact angle is only formal."], "caution": "Some of these results are doubtful; see the notes after them.", "work_of_adhesion_J_per_m2": 2.14, "work_to_part_J_per_m2": 2.14, "work_to_part_before_sides_relax_J_per_m2": 2.37, "work_to_part_by_PET_MAD_J_per_m2": 1.86, "given_back_as_sides_relax_J_per_m2": {"film": 0.17, "ceramic": 0.07}, "contact_angle_degrees": 16, "metal_surface_energy_J_per_m2": 1.09, "ceramic_surface_energy_mean_of_both_faces_J_per_m2": 2.35, "first_layer_above_highest_ceramic_atom_angstrom": 2.12, "first_layer_to_nearest_ceramic_atom": {"Ag–Ti": {"least_angstrom": 2.8, "mean_angstrom": 2.88, "film_atoms": 10, "film_atoms_near_the_least": 10, "near_means_within_angstrom": 0.35}, "Ag–Si": {"least_angstrom": 2.55, "mean_angstrom": 2.75, "film_atoms": 10, "film_atoms_near_the_least": 8, "near_means_within_angstrom": 0.35}, "Mg–Ti": {"least_angstrom": 2.92, "mean_angstrom": 3.03, "film_atoms": 10, "film_atoms_near_the_least": 10, "near_means_within_angstrom": 0.35}, "Mg–Si": {"least_angstrom": 2.73, "mean_angstrom": 2.84, "film_atoms": 10, "film_atoms_near_the_least": 10, "near_means_within_angstrom": 0.35}}, "in_the_top_angstrom_of_a_cell_of_the_bare_face": "3 Si and 3 Ti", "area_angstrom2": 143.5, "film_principal_strains": [0.028, -0.0868], "angle_as_laid_between_film_shortest_in_plane_bond_and_face_shortest_repeat_degrees": 21.8, "k_mesh": [4, 2, 1], "crystals": ["Ti₅Si₃ is indexed in P63/mcm, with a = 7.432 Å, c = 5.100 Å, as DFT relaxed it. It started from the Crystallography Open Database's entry 1541130, which PET-MAD relaxed first.", "AgMg is indexed in Pm-3m, with a = 3.288 Å, as DFT relaxed it. It started from the Crystallography Open Database's entry 1509456, which PET-MAD relaxed first."], "structure_relaxed_by_PET_MAD": {"cell_angstrom": [[-3.716, -6.436, 0.0], [14.864, -12.872, 0.0], [0.0, 0.0, 29.48]], "elements": ["Ti", "Ti", "Ti", "Ti", "Ti", "Ti", "Ti", "Ti", "Ti", "Si", "Si", "Si", "Si", "Si", "Si", "Si", "Si", "Si", "Ti", "Ti", "Ti", "Ti", "Ti", "Ti", "Ti", "Ti", "Ti", "Ti", "Ti", "Ti", "Ti", "Ti", "Ti", "Si", "Si", "Si", "Si", "Si", "Si", "Si", "Si", "Si", "Ti", "Ti", "Ti", "Ti", "Ti", "Ti", "Ti", "Ti", "Ti", "Ti", "Ti", "Ti", "Ti", "Ti", "Ti", "Si", "Si", "Si", "Si", "Si", "Si", "Si", "Si", "Si", "Ti", "Ti", "Ti", "Ti", "Ti", "Ti", "Ti", "Ti", "Ti", "Ti", "Ti", "Ti", "Ti", "Ti", "Ti", "Si", "Si", "Si", "Si", "Si", "Si", "Si", "Si", "Si", "Ti", "Ti", "Ti", "Ti", "Ti", "Ti", "Mg", "Mg", "Mg", "Mg", "Mg", "Mg", "Mg", "Mg", "Mg", "Mg", "Ag", "Ag", "Ag", "Ag", "Ag", "Ag", "Ag", "Ag", "Ag", "Ag", "Mg", "Mg", "Mg", "Mg", "Mg", "Mg", "Mg", "Mg", "Mg", "Mg", "Ag", "Ag", "Ag", "Ag", "Ag", "Ag", "Ag", "Ag", "Ag", "Ag", "Mg", "Mg", "Mg", "Mg", "Mg", "Mg", "Mg", "Mg", "Mg", "Mg", "Ag", "Ag", "Ag", "Ag", "Ag", "Ag", "Ag", "Ag", "Ag", "Ag", "Mg", "Mg", "Mg", "Mg", "Mg", "Mg", "Mg", "Mg", "Mg", "Mg", "Ag", "Ag", "Ag", "Ag", "Ag", "Ag", "Ag", "Ag", "Ag", "Ag"], "positions_angstrom": [[9.272, -12.898, 14.366], [-1.944, -6.415, 14.259], [5.398, -6.444, 14.2], [10.291, -17.763, 14.235], [2.813, -4.905, 14.337], [6.517, -11.354, 14.321], [-0.845, -1.554, 14.401], [2.764, -7.991, 14.336], [6.487, -14.488, 14.386], [11.977, -12.869, 14.438], [0.736, -6.415, 14.404], [4.447, -12.886, 14.39], [8.88, -15.422, 14.414], [1.53, -2.53, 14.349], [5.133, -9.006, 14.417], [-2.22, -3.857, 14.45], [1.443, -10.324, 14.555], [8.878, -10.363, 14.363], [11.145, -15.018, 13.351], [0.043, -8.583, 13.226], [7.4, -8.606, 13.222], [11.155, -10.738, 13.25], [0.007, -4.278, 13.309], [3.655, -10.747, 13.336], [13.018, -12.856, 11.881], [1.898, -6.433, 11.896], [5.569, -12.894, 11.89], [8.337, -14.464, 11.889], [0.925, -1.575, 11.874], [4.649, -8.049, 11.862], [-2.777, -4.818, 11.871], [4.643, -4.823, 11.88], [8.343, -11.291, 11.872], [10.359, -12.883, 11.908], [-0.767, -6.423, 11.876], [6.638, -6.437, 11.871], [9.687, -16.752, 11.873], [2.247, -3.887, 11.904], [5.944, -10.361, 11.9], [-1.461, -2.524, 11.936], [2.263, -8.973, 11.882], [9.672, -8.992, 11.904], [11.144, -10.731, 10.599], [-0.001, -4.276, 10.607], [3.712, -10.728, 10.603], [11.158, -15.01, 10.612], [0.001, -8.583, 10.592], [7.424, -8.594, 10.594], [9.289, -12.872, 9.332], [-1.859, -6.436, 9.332], [5.573, -6.436, 9.332], [10.219, -17.7, 9.332], [2.787, -4.828, 9.332], [6.503, -11.264, 9.332], [-0.929, -1.608, 9.332], [2.787, -8.044, 9.332], [6.503, -14.481, 9.332], [11.949, -12.872, 9.332], [0.801, -6.436, 9.332], [4.517, -12.872, 9.332], [8.889, -15.396, 9.332], [1.457, -2.524, 9.332], [5.173, -8.96, 9.332], [-2.259, -3.912, 9.332], [1.457, -10.348, 9.332], [8.889, -10.348, 9.332], [11.148, -15.017, 8.001], [-0.0, -8.581, 8.001], [7.432, -8.581, 8.001], [11.148, -10.727, 8.001], [0.001, -4.291, 8.001], [3.716, -10.727, 8.001], [12.989, -12.872, 6.938], [1.842, -6.436, 6.938], [5.557, -12.872, 6.938], [8.369, -14.496, 6.937], [0.937, -1.623, 6.937], [4.653, -8.059, 6.937], [-2.778, -4.812, 6.937], [4.653, -4.812, 6.937], [8.369, -11.248, 6.937], [10.355, -12.872, 6.653], [-0.793, -6.436, 6.653], [6.639, -6.436, 6.653], [9.686, -16.777, 6.653], [2.255, -3.905, 6.653], [5.971, -10.341, 6.653], [-1.462, -2.532, 6.656], [2.254, -8.968, 6.656], [9.686, -8.968, 6.656], [11.147, -10.726, 5.5], [-0.001, -4.29, 5.5], [3.715, -10.726, 5.5], [11.148, -15.017, 5.5], [0.0, -8.581, 5.5], [7.432, -8.581, 5.5], [0.74, -13.882, 16.813], [-2.836, -10.396, 16.579], [7.164, -19.884, 17.008], [5.431, -16.001, 17.043], [3.013, -11.965, 16.722], [-0.045, -8.469, 16.157], [9.17, -24.311, 16.928], [10.026, -18.9, 16.927], [8.095, -14.663, 16.982], [1.945, -16.853, 17.037], [3.316, -14.707, 16.019], [0.292, -11.17, 16.957], [9.624, -21.611, 17.067], [7.746, -17.298, 16.138], [5.566, -13.184, 16.831], [2.618, -9.336, 16.958], [-1.883, -12.966, 16.779], [12.246, -20.505, 16.744], [10.592, -16.14, 16.571], [4.395, -18.412, 16.744], [0.832, -15.499, 19.411], [-1.399, -11.664, 19.308], [8.158, -22.055, 19.288], [6.101, -18.099, 19.237], [3.739, -14.192, 18.986], [1.56, -10.349, 19.332], [-0.571, -6.678, 19.129], [11.264, -20.816, 19.322], [8.981, -16.873, 19.048], [6.832, -12.893, 19.284], [1.225, -12.9, 19.361], [-1.091, -9.186, 18.67], [8.708, -19.475, 19.372], [6.488, -15.476, 19.445], [4.264, -11.645, 19.234], [-1.691, -14.234, 19.308], [10.753, -23.38, 19.194], [11.609, -18.226, 19.363], [5.689, -20.709, 19.377], [3.599, -16.776, 19.305], [-0.247, -13.613, 21.655], [-2.477, -9.752, 21.655], [7.185, -20.049, 21.655], [4.955, -16.188, 21.655], [2.726, -12.326, 21.655], [0.496, -8.464, 21.655], [9.414, -23.911, 21.655], [10.157, -18.762, 21.655], [7.928, -14.9, 21.655], [1.982, -17.475, 21.655], [2.354, -14.9, 21.655], [0.124, -11.039, 21.655], [9.786, -21.336, 21.655], [7.556, -17.475, 21.655], [5.327, -13.613, 21.655], [3.097, -9.752, 21.655], [-2.848, -12.326, 21.655], [12.758, -20.049, 21.655], [10.529, -16.188, 21.655], [4.584, -18.762, 21.655], [0.868, -15.544, 23.98], [-1.362, -11.682, 23.98], [8.299, -21.98, 23.98], [6.07, -18.118, 23.98], [3.84, -14.257, 23.98], [1.611, -10.395, 23.98], [-0.619, -6.533, 23.98], [11.272, -20.693, 23.98], [9.043, -16.831, 23.98], [6.813, -12.97, 23.98], [1.239, -12.97, 23.98], [-0.99, -9.108, 23.98], [8.671, -19.406, 23.98], [6.442, -15.544, 23.98], [4.212, -11.682, 23.98], [-1.734, -14.257, 23.98], [10.9, -23.267, 23.98], [11.644, -18.118, 23.98], [5.698, -20.693, 23.98], [3.469, -16.831, 23.98]]}, "structure_relaxed_by_DFT": {"cell_angstrom": [[-3.716, -6.436, 0.0], [14.864, -12.872, 0.0], [0.0, 0.0, 29.48]], "elements": ["Ti", "Ti", "Ti", "Ti", "Ti", "Ti", "Ti", "Ti", "Ti", "Si", "Si", "Si", "Si", "Si", "Si", "Si", "Si", "Si", "Ti", "Ti", "Ti", "Ti", "Ti", "Ti", "Ti", "Ti", "Ti", "Ti", "Ti", "Ti", "Ti", "Ti", "Ti", "Si", "Si", "Si", "Si", "Si", "Si", "Si", "Si", "Si", "Ti", "Ti", "Ti", "Ti", "Ti", "Ti", "Ti", "Ti", "Ti", "Ti", "Ti", "Ti", "Ti", "Ti", "Ti", "Si", "Si", "Si", "Si", "Si", "Si", "Si", "Si", "Si", "Ti", "Ti", "Ti", "Ti", "Ti", "Ti", "Ti", "Ti", "Ti", "Ti", "Ti", "Ti", "Ti", "Ti", "Ti", "Si", "Si", "Si", "Si", "Si", "Si", "Si", "Si", "Si", "Ti", "Ti", "Ti", "Ti", "Ti", "Ti", "Mg", "Mg", "Mg", "Mg", "Mg", "Mg", "Mg", "Mg", "Mg", "Mg", "Ag", "Ag", "Ag", "Ag", "Ag", "Ag", "Ag", "Ag", "Ag", "Ag", "Mg", "Mg", "Mg", "Mg", "Mg", "Mg", "Mg", "Mg", "Mg", "Mg", "Ag", "Ag", "Ag", "Ag", "Ag", "Ag", "Ag", "Ag", "Ag", "Ag", "Mg", "Mg", "Mg", "Mg", "Mg", "Mg", "Mg", "Mg", "Mg", "Mg", "Ag", "Ag", "Ag", "Ag", "Ag", "Ag", "Ag", "Ag", "Ag", "Ag", "Mg", "Mg", "Mg", "Mg", "Mg", "Mg", "Mg", "Mg", "Mg", "Mg", "Ag", "Ag", "Ag", "Ag", "Ag", "Ag", "Ag", "Ag", "Ag", "Ag"], "positions_angstrom": [[9.313, -12.907, 14.324], [-1.892, -6.401, 14.213], [5.419, -6.427, 14.172], [10.303, -17.754, 14.216], [2.804, -4.86, 14.299], [6.513, -11.317, 14.297], [-0.862, -1.583, 14.371], [2.754, -8.022, 14.3], [6.478, -14.532, 14.344], [11.986, -12.865, 14.445], [0.763, -6.406, 14.39], [4.461, -12.882, 14.376], [8.899, -15.439, 14.45], [1.538, -2.52, 14.319], [5.139, -9.006, 14.423], [-2.208, -3.855, 14.451], [1.463, -10.328, 14.589], [8.896, -10.381, 14.336], [11.146, -15.008, 13.335], [0.069, -8.583, 13.204], [7.412, -8.608, 13.195], [11.173, -10.742, 13.218], [0.015, -4.277, 13.281], [3.658, -10.737, 13.308], [13.01, -12.853, 11.857], [1.906, -6.428, 11.856], [5.572, -12.897, 11.863], [8.352, -14.485, 11.872], [0.938, -1.578, 11.843], [4.666, -8.053, 11.838], [-2.762, -4.81, 11.855], [4.651, -4.811, 11.874], [8.345, -11.291, 11.837], [10.359, -12.885, 11.881], [-0.755, -6.422, 11.852], [6.648, -6.437, 11.856], [9.7, -16.759, 11.856], [2.256, -3.88, 11.893], [5.95, -10.361, 11.884], [-1.452, -2.516, 11.921], [2.278, -8.963, 11.848], [9.679, -8.996, 11.889], [11.151, -10.731, 10.591], [0.007, -4.274, 10.596], [3.718, -10.733, 10.596], [11.163, -15.012, 10.608], [0.006, -8.582, 10.581], [7.429, -8.593, 10.587], [9.289, -12.872, 9.332], [-1.859, -6.436, 9.332], [5.573, -6.436, 9.332], [10.219, -17.7, 9.332], [2.787, -4.828, 9.332], [6.503, -11.264, 9.332], [-0.929, -1.608, 9.332], [2.787, -8.044, 9.332], [6.503, -14.481, 9.332], [11.949, -12.872, 9.332], [0.801, -6.436, 9.332], [4.517, -12.872, 9.332], [8.889, -15.396, 9.332], [1.457, -2.524, 9.332], [5.173, -8.96, 9.332], [-2.259, -3.912, 9.332], [1.457, -10.348, 9.332], [8.889, -10.348, 9.332], [11.148, -15.017, 8.001], [-0.0, -8.581, 8.001], [7.432, -8.581, 8.001], [11.148, -10.727, 8.001], [0.001, -4.291, 8.001], [3.716, -10.727, 8.001], [12.989, -12.872, 6.938], [1.842, -6.436, 6.938], [5.557, -12.872, 6.938], [8.369, -14.496, 6.937], [0.937, -1.623, 6.937], [4.653, -8.059, 6.937], [-2.778, -4.812, 6.937], [4.653, -4.812, 6.937], [8.369, -11.248, 6.937], [10.355, -12.872, 6.653], [-0.793, -6.436, 6.653], [6.639, -6.436, 6.653], [9.686, -16.777, 6.653], [2.255, -3.905, 6.653], [5.971, -10.341, 6.653], [-1.462, -2.532, 6.656], [2.254, -8.968, 6.656], [9.686, -8.968, 6.656], [11.147, -10.726, 5.5], [-0.001, -4.29, 5.5], [3.715, -10.726, 5.5], [11.148, -15.017, 5.5], [0.0, -8.581, 5.5], [7.432, -8.581, 5.5], [0.764, -13.884, 16.755], [-2.922, -10.46, 16.507], [7.153, -19.947, 16.957], [5.381, -15.983, 17.007], [3.044, -11.939, 16.678], [-0.03, -8.454, 16.117], [9.065, -24.351, 16.905], [9.977, -18.947, 16.876], [8.046, -14.655, 16.958], [1.985, -16.83, 17.027], [3.305, -14.658, 15.96], [0.31, -11.174, 16.898], [9.609, -21.661, 17.038], [7.689, -17.31, 16.111], [5.586, -13.163, 16.754], [2.615, -9.329, 16.947], [-1.837, -12.957, 16.738], [12.201, -20.554, 16.619], [10.507, -16.189, 16.596], [4.417, -18.423, 16.688], [0.83, -15.489, 19.369], [-1.436, -11.629, 19.27], [8.115, -22.05, 19.237], [6.115, -18.111, 19.142], [3.7, -14.175, 18.894], [1.554, -10.335, 19.298], [-0.588, -6.681, 19.084], [11.297, -20.82, 19.246], [8.967, -16.881, 18.966], [6.808, -12.879, 19.23], [1.179, -12.876, 19.312], [-1.087, -9.184, 18.572], [8.722, -19.488, 19.349], [6.471, -15.478, 19.416], [4.255, -11.633, 19.192], [-1.695, -14.21, 19.262], [10.704, -23.376, 19.162], [11.577, -18.218, 19.367], [5.665, -20.718, 19.355], [3.627, -16.759, 19.305], [-0.255, -13.61, 21.619], [-2.484, -9.748, 21.619], [7.177, -20.046, 21.619], [4.947, -16.185, 21.619], [2.718, -12.323, 21.619], [0.488, -8.461, 21.619], [9.406, -23.908, 21.619], [10.15, -18.759, 21.619], [7.92, -14.897, 21.619], [1.975, -17.472, 21.619], [2.346, -14.897, 21.619], [0.117, -11.036, 21.619], [9.778, -21.334, 21.619], [7.548, -17.472, 21.619], [5.319, -13.61, 21.619], [3.089, -9.748, 21.619], [-2.856, -12.323, 21.619], [12.751, -20.046, 21.619], [10.521, -16.185, 21.619], [4.576, -18.759, 21.619], [0.86, -15.541, 23.944], [-1.37, -11.679, 23.944], [8.292, -21.977, 23.944], [6.062, -18.115, 23.944], [3.832, -14.254, 23.944], [1.603, -10.392, 23.944], [-0.626, -6.53, 23.944], [11.264, -20.69, 23.944], [9.035, -16.828, 23.944], [6.805, -12.967, 23.944], [1.231, -12.966, 23.944], [-0.998, -9.105, 23.944], [8.663, -19.403, 23.944], [6.434, -15.541, 23.944], [4.204, -11.679, 23.944], [-1.741, -14.254, 23.944], [10.893, -23.264, 23.944], [11.636, -18.115, 23.944], [5.69, -20.69, 23.944], [3.461, -16.828, 23.944]]}, "notes_on_the_results": {"warnings": ["The first layer's atoms have moved sideways against one another by 0.6 Å in rms, so that layer has turned or rearranged under the rest of the film, and the results are for that structure. In PET-MAD this placing takes 1.86 J/m² to part, against a median of 1.85 for all 16."]}, "run_times": ["search of a film's placings with PET-MAD (176 atoms): 317 s on 16 vCPUs (AMD EPYC).", "r²SCAN+rVV10 relaxation of a slab, 5 runs (80 to 176 atoms): 86 to 862 s each on 16 vCPUs (AMD EPYC, Intel Xeon)."]}